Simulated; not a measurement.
{"material": "amorphous SiO₂/largely crystalline HfO₂ with an oxide layer of 50% Mg and 50% Nb, at 10.9×10¹⁴ cations/cm²", "family": "thinner and thicker dipole layers between amorphous silica and largely crystalline hafnia", "design": {"dopant": "Mg", "codopant": "Nb", "share": 50, "cations": 12}, "added_cations_1e14_per_cm2": {"Mg": 5.44, "Nb": 5.44}, "method": "Learned potentials made this structure. NEP89 quenched the two films, and PET-MAD relaxed them, and then, with every mass set to 25 u, melted the middle of the stack at 5000 K, held it at 3200 K for 4.5 ps, cooled it to 1400 K in 9 ps and then to 100 K, and relaxed it. r²SCAN at 500 eV (PAW, Γ point, dipole correction) then relaxed it for up to 12 steps, towards 0.12 eV/Å. Atoms tagged 0 stayed where the potentials put them, and those tagged 2 moved as one body. The undoped stacks' and crystalline oxides' values were calculated beforehand in the DFT code, with the same PAW files. A threshold shift is the vacuum step of a blank, which is the same stack with a layer of HfO₂, less this stack's. The blank's layer has as many cations as this one. What HSE06 adds to the blank is taken from a blank with eight. No cell was tested for whether bonds still join the silica to the hafnia.", "check_against_measurements": "At this dose the method failed its check. With La, Al and Y, mean shifts from the blank were 0.37 V off, where predicting no shift gives 0.29, though the three came out in the measured order. From the stack with no layer, which wasn't the check's zero, they were 0.20 V off. The measured values were interpolated or scaled from other doses, and the other elements and quantities are unchecked at this one. Measured with Mg alone, in other stacks: −0.2 V (Ritzenthaler et al., ICICDT 2015) and −0.5 V (Sato et al., VLSI Symposium 2008), both at unknown doses. No measured shift was compared for Nb.", "limits": "There is no silicon channel, gate metal or fixed charge, and the layer was put at the interface by hand. The potentials have no explicit long-range electrostatics. PET-MAD's energies favour large dipoles more than r²SCAN's do, so it probably exaggerates differences between layers. The slab's free faces can set its gap. The melt's height is fixed by an assumed volume for each oxide, which the added thickness mostly repeats.", "note": "This is one small glass. Its step scatters from glass to glass by 0.6 to 1.2 V, depending on the layer, so only the mean of many is a prediction. A state's shares are as the DFT code divides it among the atoms, and another division would give other shares.", "zero_of_the_shifts": "The blank only adds HfO₂ to HfO₂, which should shift nothing, yet its vacuum step lies 0.41 ± 0.05 V from that of the stack with no layer, for an unknown cause. So the zero of these shifts is unsure by about that much, and those from the blank were mostly more negative than the measured ones. This layer's mean shift is negative from the blank and positive from the stack with no layer, so the calculation doesn't show which way it moves a threshold.", "threshold_shift_of_all_cells_V": {"mean": -0.16, "standard_error": 0.075, "cells": 128, "mean_from_the_stack_with_no_layer": 0.25}, "r2SCAN": {"vacuum_step_hafnia_less_silica_eV": 0.76, "slab_gap_eV": 3.477, "highest_filled_state_shares": {"O": 0.95, "Si": 0.0, "Hf": 0.05, "Nb": 0.0, "Mg": 0.0}, "lowest_empty_state_shares": {"O": 0.33, "Si": 0.01, "Hf": 0.03, "Nb": 0.63, "Mg": 0.01}, "threshold_shift_V": -2.31, "largest_force_left_eV_per_angstrom": 0.069, "dopants": {"Mg": {"effective_coordination_number": 3.99, "oxygen_bond_angstrom": 1.984, "share_of_its_oxygens_on_Si": 0.44, "share_of_its_oxygens_on_Hf": 0.22}, "Nb": {"effective_coordination_number": 4.52, "oxygen_bond_angstrom": 1.902, "share_of_its_oxygens_on_Si": 0.08, "share_of_its_oxygens_on_Hf": 0.54}}, "Si_O_Si_bridges": 43, "oxygens_on_one_Si": 9, "O_O_bonds": 0}, "structure_from_the_learned_potentials": {"cell_angstrom": [10.5, 10.5, 30.0], "elements": "O Si Si O O O Si O O O O Si O Si Si O Si Si O O O Si Si O O O O O O O O O Si O O O Si Si O O O Si O O O O Si O Si O Si O O O O Si O O Si Si O O Si Si O O Si O Si O O O Hf O O Hf O O Hf O O O Hf Hf Hf O O Hf O O Hf O O Hf O O O Hf O O O O O O Hf Hf O O O O O O O O O O O Hf Hf O O O O O O Hf Hf O O Hf O O Hf Hf Hf O O O O Hf O Hf Hf Hf Nb O O O Mg O O O O Mg O Nb Mg Nb Nb O O O Mg Nb O Mg O O Nb Mg O O O O O O O", "tags": "110111100111101011111011101101111001010000000011000001100111110010010000122122112221122122111222111111122111211212221221112122122211222221111221111111111111111111111111111111111", "positions_angstrom": [[1.312, 2.361, 9.493], [1.741, 8.189, 9.343], [0.545, 3.571, 8.749], [0.284, 3.006, 11.837], [10.405, 4.553, 9.824], [8.819, 4.892, 11.858], [4.456, 1.58, 11.775], [4.433, 6.752, 5.162], [5.133, 9.379, 5.658], [8.358, 9.226, 10.262], [4.787, 5.407, 9.449], [10.343, 4.578, 11.445], [4.957, 8.573, 17.08], [8.955, 9.348, 6.798], [6.911, 9.333, 11.371], [5.259, 4.156, 5.218], [1.899, 5.676, 13.276], [9.356, 7.794, 10.635], [1.875, 8.957, 12.823], [5.05, 1.646, 10.213], [6.08, 4.937, 12.105], [8.358, 6.497, 8.052], [2.422, 9.923, 11.725], [7.654, 2.671, 11.877], [5.581, 1.709, 12.932], [4.256, 7.725, 7.599], [8.701, 6.694, 9.623], [0.934, 5.648, 11.91], [6.817, 6.023, 7.976], [3.443, 2.832, 11.861], [9.246, 7.725, 12.169], [7.497, 0.065, 12.275], [5.867, 0.56, 9.336], [9.848, 2.943, 7.775], [9.446, 10.3, 8.012], [3.857, 0.102, 12.034], [4.066, 5.213, 5.596], [0.588, 1.754, 10.824], [5.896, 3.523, 7.628], [5.955, 1.586, 5.703], [10.474, 4.151, 5.485], [6.244, 3.152, 6.082], [1.408, 8.662, 7.836], [2.59, 8.597, 5.595], [10.284, 9.016, 5.873], [8.441, 7.936, 7.372], [7.38, 4.219, 11.477], [9.779, 0.96, 10.375], [6.064, 0.06, 6.316], [7.864, 3.404, 5.896], [1.165, 8.214, 6.302], [2.559, 4.74, 5.148], [1.379, 4.453, 7.652], [7.434, 1.0, 9.246], [1.492, 0.8, 11.713], [1.242, 4.994, 6.1], [0.971, 6.608, 6.131], [2.581, 6.765, 9.273], [7.184, 1.552, 12.952], [8.787, 0.169, 9.428], [5.837, 9.696, 10.222], [7.093, 4.187, 9.854], [9.262, 3.897, 6.56], [3.867, 6.323, 8.389], [2.533, 9.299, 10.208], [5.434, 0.229, 7.816], [4.122, 8.143, 6.001], [0.313, 8.061, 10.044], [6.134, 4.733, 8.69], [9.126, 5.378, 7.202], [7.634, 10.082, 6.159], [3.843, 5.244, 7.195], [3.976, 1.969, 19.072], [5.688, 7.58, 23.035], [5.687, 10.304, 22.842], [0.314, 2.148, 18.434], [9.188, 7.58, 23.034], [7.44, 5.094, 24.796], [9.338, 6.701, 16.782], [1.777, 4.773, 19.445], [9.19, 10.303, 22.842], [0.437, 2.653, 24.846], [9.188, 3.801, 24.423], [9.178, 5.122, 20.576], [7.659, 2.315, 19.507], [3.937, 5.095, 24.796], [9.186, 2.33, 23.034], [2.266, 5.052, 17.56], [3.937, 7.903, 24.848], [7.437, 2.652, 24.852], [9.36, 10.228, 20.696], [0.399, 0.967, 21.291], [1.453, 6.871, 14.259], [9.189, 9.05, 24.425], [0.438, 7.902, 24.848], [0.439, 10.345, 24.799], [3.436, 5.808, 12.712], [2.172, 6.424, 20.472], [9.566, 3.461, 19.42], [0.846, 1.674, 14.675], [7.508, 6.323, 21.173], [7.434, 3.876, 20.701], [7.67, 9.091, 20.514], [0.437, 5.095, 24.796], [2.188, 3.8, 24.423], [7.199, 7.406, 19.408], [3.973, 6.098, 21.241], [5.907, 1.089, 19.16], [7.438, 10.343, 24.799], [3.993, 0.68, 21.045], [0.476, 5.456, 16.775], [9.19, 5.054, 22.839], [4.696, 3.288, 20.339], [2.189, 10.303, 22.842], [5.688, 5.054, 22.84], [5.688, 2.329, 23.036], [7.492, 1.08, 21.207], [5.688, 3.801, 24.423], [7.437, 6.465, 23.323], [3.406, 4.937, 15.776], [2.747, 6.913, 18.38], [0.296, 6.287, 21.204], [2.188, 2.329, 23.034], [9.137, 0.953, 19.069], [3.938, 2.653, 24.849], [3.938, 1.214, 23.324], [5.606, 4.936, 20.715], [7.438, 7.902, 24.85], [2.187, 5.054, 22.84], [2.188, 9.05, 24.424], [3.968, 3.735, 17.899], [5.398, 8.621, 19.736], [0.437, 6.464, 23.322], [5.689, 9.051, 24.425], [0.436, 1.214, 23.323], [2.187, 7.581, 23.032], [3.938, 10.344, 24.8], [1.976, 1.713, 19.461], [0.758, 0.564, 17.163], [2.02, 10.309, 20.596], [2.826, 8.4, 20.445], [7.437, 1.215, 23.325], [3.937, 6.465, 23.322], [5.894, 10.322, 20.734], [6.508, 8.159, 15.862], [8.261, 7.29, 15.196], [5.985, 3.493, 15.263], [9.97, 9.63, 14.231], [1.943, 2.589, 13.282], [0.213, 8.088, 16.311], [5.545, 7.026, 14.844], [7.671, 7.927, 17.519], [1.492, 3.061, 17.008], [8.364, 8.539, 13.683], [7.965, 1.8, 14.357], [3.865, 8.491, 18.6], [9.602, 0.844, 15.134], [1.009, 8.66, 14.693], [2.129, 1.059, 16.018], [3.155, 10.173, 18.679], [1.395, 4.316, 13.99], [6.986, 9.585, 14.88], [4.229, 4.568, 11.469], [7.766, 3.238, 16.034], [2.388, 9.78, 15.388], [0.292, 3.828, 15.586], [8.655, 4.804, 15.842], [9.399, 2.316, 16.482], [4.251, 3.333, 15.975], [5.381, 6.612, 13.021], [3.286, 2.304, 14.713], [7.077, 3.13, 17.728], [6.544, 8.076, 12.223], [0.371, 9.218, 20.072], [3.804, 1.51, 16.963], [5.81, 6.049, 19.091], [8.936, 6.261, 18.914]]}, "structure_after_r2SCAN": {"cell_angstrom": [10.5, 10.5, 30.0], "elements": "O Si Si O O O Si O O O O Si O Si Si O Si Si O O O Si Si O O O O O O O O O Si O O O Si Si O O O Si O O O O Si O Si O Si O O O O Si O O Si Si O O Si Si O O Si O Si O O O Hf O O Hf O O Hf O O O Hf Hf Hf O O Hf O O Hf O O Hf O O O Hf O O O O O O Hf Hf O O O O O O O O O O O Hf Hf O O O O O O Hf Hf O O Hf O O Hf Hf Hf O O O O Hf O Hf Hf Hf Nb O O O Mg O O O O Mg O Nb Mg Nb Nb O O O Mg Nb O Mg O O Nb Mg O O O O O O O", "tags": "110111100111101011111011101101111001010000000011000001100111110010010000122122112221122122111222111111122111211212221221112122122211222221111221111111111111111111111111111111111", "positions_angstrom": [[1.314, 2.344, 9.48], [1.761, 8.18, 9.339], [0.545, 3.571, 8.749], [0.328, 2.92, 11.863], [10.478, 4.544, 9.869], [8.854, 4.793, 11.862], [4.558, 1.535, 11.78], [4.433, 6.752, 5.162], [5.133, 9.379, 5.658], [8.378, 9.162, 10.219], [4.788, 5.399, 9.439], [10.393, 4.491, 11.497], [5.442, 8.224, 17.136], [8.955, 9.348, 6.798], [6.889, 9.205, 11.35], [5.259, 4.156, 5.218], [2.008, 5.556, 13.356], [9.374, 7.766, 10.602], [2.08, 8.85, 12.806], [5.103, 1.62, 10.205], [6.128, 4.782, 12.1], [8.358, 6.497, 8.052], [2.529, 9.862, 11.706], [7.723, 2.544, 11.738], [5.702, 1.659, 12.913], [4.256, 7.725, 7.599], [8.754, 6.651, 9.599], [0.986, 5.523, 12.03], [6.817, 6.023, 7.976], [3.518, 2.762, 11.886], [9.224, 7.635, 12.123], [7.502, -0.064, 12.216], [5.904, 0.519, 9.336], [9.848, 2.943, 7.775], [9.446, 10.3, 8.012], [3.952, 0.062, 12.017], [4.066, 5.213, 5.596], [0.649, 1.696, 10.83], [5.896, 3.523, 7.628], [5.955, 1.586, 5.703], [10.474, 4.151, 5.485], [6.244, 3.152, 6.082], [1.408, 8.662, 7.836], [2.59, 8.597, 5.595], [10.284, 9.016, 5.873], [8.441, 7.936, 7.372], [7.43, 4.11, 11.441], [9.832, 0.891, 10.387], [6.064, 0.06, 6.316], [7.864, 3.404, 5.896], [1.165, 8.214, 6.302], [2.559, 4.74, 5.148], [1.379, 4.453, 7.652], [7.466, 0.961, 9.239], [1.558, 0.704, 11.67], [1.242, 4.994, 6.1], [0.971, 6.608, 6.131], [2.567, 6.741, 9.251], [7.307, 1.451, 12.876], [8.811, 0.128, 9.45], [5.866, 9.634, 10.168], [7.128, 4.176, 9.816], [9.262, 3.897, 6.56], [3.867, 6.323, 8.389], [2.61, 9.263, 10.173], [5.434, 0.229, 7.816], [4.122, 8.143, 6.001], [0.343, 8.066, 10.06], [6.134, 4.733, 8.69], [9.126, 5.378, 7.202], [7.634, 10.082, 6.159], [3.843, 5.244, 7.195], [4.725, 1.757, 19.057], [6.379, 7.42, 23.103], [6.378, 10.144, 22.909], [1.065, 2.022, 18.823], [9.878, 7.42, 23.101], [8.13, 4.934, 24.864], [9.843, 6.604, 16.871], [2.342, 4.512, 19.574], [9.881, 10.143, 22.91], [1.128, 2.493, 24.914], [9.879, 3.641, 24.491], [9.841, 5.016, 20.648], [8.27, 2.19, 19.593], [4.628, 4.934, 24.864], [9.877, 2.169, 23.101], [2.772, 4.887, 17.673], [4.628, 7.742, 24.916], [8.128, 2.492, 24.919], [10.028, 10.101, 20.764], [1.08, 0.894, 21.3], [1.602, 6.778, 14.312], [9.88, 8.89, 24.493], [1.129, 7.742, 24.916], [1.13, 10.185, 24.866], [3.526, 5.713, 12.763], [2.84, 6.174, 20.586], [10.192, 3.375, 19.475], [1.256, 1.397, 14.745], [8.162, 6.186, 21.24], [8.15, 3.739, 20.819], [8.358, 8.95, 20.543], [1.128, 4.935, 24.864], [2.879, 3.64, 24.49], [7.825, 7.263, 19.471], [4.664, 5.888, 21.302], [6.615, 0.821, 19.167], [8.129, 10.183, 24.866], [4.711, 0.5, 21.119], [1.007, 5.406, 16.905], [9.88, 4.894, 22.906], [5.594, 3.067, 20.244], [2.88, 10.143, 22.909], [6.379, 4.894, 22.908], [6.379, 2.169, 23.104], [8.148, 0.938, 21.273], [6.379, 3.641, 24.491], [8.128, 6.305, 23.39], [3.795, 4.797, 15.834], [3.344, 6.672, 18.526], [0.96, 6.153, 21.28], [2.879, 2.168, 23.101], [9.797, 0.881, 19.183], [4.629, 2.493, 24.917], [4.628, 1.054, 23.392], [6.32, 4.768, 20.788], [8.129, 7.742, 24.918], [2.878, 4.894, 22.908], [2.879, 8.89, 24.492], [4.482, 3.551, 17.927], [6.038, 8.448, 19.808], [1.128, 6.304, 23.39], [6.38, 8.89, 24.493], [1.127, 1.054, 23.391], [2.878, 7.42, 23.1], [4.629, 10.184, 24.867], [2.804, 1.58, 19.645], [1.392, 0.476, 17.475], [2.731, 10.143, 20.703], [3.464, 8.196, 20.546], [8.128, 1.054, 23.392], [4.628, 6.305, 23.39], [6.582, 10.142, 20.799], [6.951, 7.841, 15.879], [8.759, 7.12, 15.236], [6.403, 3.368, 15.294], [10.287, 9.514, 14.238], [2.202, 2.494, 13.423], [0.62, 8.095, 16.407], [6.045, 6.63, 14.884], [8.146, 7.754, 17.549], [1.898, 2.929, 17.154], [8.741, 8.403, 13.775], [8.204, 1.65, 14.192], [4.47, 8.271, 18.728], [9.89, 0.804, 14.861], [1.344, 8.597, 14.758], [2.544, 0.925, 16.129], [3.826, 9.979, 18.764], [1.578, 4.189, 14.105], [7.252, 9.269, 14.831], [4.281, 4.505, 11.486], [8.173, 3.147, 16.094], [2.772, 9.653, 15.424], [0.624, 3.747, 15.827], [9.128, 4.703, 16.035], [9.739, 2.154, 16.247], [4.67, 3.201, 15.998], [5.511, 6.464, 13.085], [3.615, 2.222, 14.774], [7.594, 2.966, 17.812], [6.439, 7.899, 12.059], [1.054, 9.116, 20.154], [4.3, 1.346, 16.954], [6.476, 5.864, 19.16], [9.565, 6.173, 18.982]]}, "run_times": ["melt and quench of 2 cells with the learned potential PET-MAD, 64 runs (177 atoms): 2,523 to 6,088 s each on 4 vCPUs (AMD EPYC, Intel Xeon).", "r²SCAN relaxation, 128 runs (177 atoms): 108 to 919 s each on 16 vCPUs (AMD EPYC, Intel Xeon).", "HSE06 single point, 4 runs (177 atoms): 481 to 632 s each on 16 vCPUs (AMD EPYC)."]}